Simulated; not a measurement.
{"material": "amorphous In₈₉Hf₁₁ oxide", "nominal_atomic_percent": {"Hf": 4.31, "In": 34.83, "O": 60.86}, "how_its_cells_were_made": "The learned potential PET-MAD-S 1.6 cooled 6 melts of about 98 atoms (starting temperature 3100 to 3500 K) at 70 to 220 K/ps, with its pressure corrected to DFT's, to 45% of their starting temperature, and then to 300 K in a few ps. VASP, in r²SCAN+rVV10 without spin, then relaxed each glass's atoms and volume at 0 K. Springs kept the hot anions from pairing. So fast a quench leaves more disorder than a real glass has, and the composition may really crystallise or unmix.", "cell": "Number 5 of 5. One cell's values scatter about the glass's.", "atoms_in_the_cell": {"Hf": 4, "In": 34, "O": 59}, "structure": {"method": "A learned potential's quench, last relaxed in r²SCAN+rVV10 by our DFT code.", "cubic_cell_side_angstrom": 10.98, "positions_angstrom": {"Hf": [[0.68, 2.41, 7.2], [6.19, 4.67, 6.01], [3.11, 3.4, 5.3], [10.57, 10.1, 6.64]], "In": [[3.06, 7.98, 10.96], [0.8, 6.1, 1.72], [3.99, 5.3, 2.75], [7.47, 0.51, 1.66], [2.8, 0.27, 5.55], [2.41, 8.59, 7.85], [7.86, 9.98, 4.64], [8.76, 7.01, 5.27], [10.7, 1.05, 3.79], [4.5, 5.18, 10.7], [8.77, 4.2, 3.76], [8.28, 1.92, 6.55], [4.76, 2.2, 1.06], [6.86, 8.55, 10.53], [1.42, 10.86, 0.46], [9.73, 3.19, 0.86], [6.73, 6.85, 2.76], [1.16, 6.04, 5.13], [9.15, 4.76, 8.06], [1.64, 9.2, 3.4], [1.61, 5.28, 8.49], [1.8, 3.05, 10.86], [4.14, 2.65, 8.49], [10.32, 7.92, 9.58], [5.94, 1.78, 4.2], [9.33, 8.84, 1.66], [9.65, 0.46, 9.92], [6.6, 7.36, 7.85], [4.44, 10.64, 10.05], [7.55, 5.48, 0.17], [7.2, 2.44, 9.45], [5.82, 10.46, 7.25], [4.68, 9.58, 2.36], [4.42, 8.03, 5.39]], "O": [[3.44, 3.71, 1.31], [0.96, 10.98, 2.56], [7.15, 3.52, 7.61], [6.38, 8.79, 6.03], [10.64, 7.49, 0.69], [8.34, 1.74, 0.14], [8.12, 10.02, 0.3], [0.35, 8.77, 7.92], [9.13, 8.88, 6.04], [9.1, 10.64, 2.86], [7.28, 5.67, 4.37], [3.78, 9.86, 6.85], [10.68, 6.09, 8.57], [7.42, 3.12, 4.98], [3.13, 4.21, 9.5], [5.02, 8.55, 0.55], [5.34, 0.2, 0.86], [3.03, 1.29, 10.8], [5.67, 9.15, 8.87], [2.63, 9.35, 1.5], [0.15, 1.61, 0.12], [0.49, 4.37, 0.76], [4.8, 7.39, 3.37], [5.47, 3.22, 10.28], [2.65, 9.68, 9.73], [7.89, 5.95, 6.9], [0.84, 7.31, 3.4], [8.29, 7.91, 9.1], [3.9, 1.68, 4.48], [4.56, 3.66, 6.75], [2.45, 7.42, 6.04], [4.86, 4.22, 4.38], [6.72, 0.62, 5.81], [5.36, 0.98, 8.7], [9.79, 2.64, 2.92], [6.46, 2.3, 2.28], [6.3, 10.58, 3.3], [8.26, 8.14, 3.53], [9.88, 3.27, 6.79], [2.32, 4.78, 3.92], [1.68, 4.42, 6.55], [1.24, 1.98, 5.14], [5.24, 6.39, 6.54], [1.02, 10.07, 5.32], [8.2, 0.86, 8.43], [7.78, 7.39, 1.03], [0.78, 3.34, 8.95], [5.74, 5.4, 1.46], [2.64, 6.97, 9.17], [8.73, 4.85, 1.77], [9.47, 0.52, 5.46], [6.08, 6.27, 9.75], [2.87, 6.25, 1.09], [10.75, 9.84, 10.58], [3.54, 9.69, 4.15], [10.94, 0.67, 7.91], [8.61, 4.12, 9.97], [2.73, 1.84, 7.15], [10.14, 5.54, 4.82]]}}, "density": {"method": "The volume that VASP's r²SCAN+rVV10 gave after the learned potential's quench.", "known_error": "It was 4% from the measured density (root mean square) in 45 oxide glasses and dense films.", "g_per_cm3": 6.98}, "thermal_conductivity": {"method": "Calculated by the harmonic theory of Allen and Feldman, in r²SCAN+rVV10 without spin, by our plane-wave PAW DFT code. That relaxed the cell's atoms again at its volume, to 0.003 eV/Å, and found its force constants by perturbation theory, at 500 eV and Γ. They were interpolated to 4×4×4 wavevectors, with the long-ranged forces of the Born charges. A mode's diffusivity sums its couplings to the others by the heat flux, and we gave that sum's delta function a Gaussian's standard deviation of 0.98 meV, which is four spacings of the lower half of the modes. The modes have Bose–Einstein statistics, and the structure is frozen at every temperature. Anharmonicity, the long free paths of sound waves, any electrons' heat and a film's interfaces are left out.", "known_error": "It usually reads low, and it failed its check on films. For about 55 bulk oxide glasses at room temperature, it gave a median 0.8 of the measured value, and 0.65 to 1.1 for eight in ten. About a quarter of those were measured as diffusivities, which we multiplied by our own heat capacities. For 19 oxide and nitride films the median was 0.8 too, but that range was 0.5 to 1.6, and it predicted the changes between one laboratory's films no better than assuming none. In–Zn and In–Ga–Zn oxides read 0.45 to 0.75, and no oxide of Hf or Zr could be checked. Other temperatures are nearly unchecked, and the cold values can be much lower still, as Si₃N₄'s was at 100 K.", "at_300_k_w_per_m_k": 0.788, "along_x_y_and_z_at_300_k_w_per_m_k": [0.741, 0.824, 0.801], "by_temperature_w_per_m_k": {"100 K": 0.45, "150 K": 0.585, "200 K": 0.679, "250 K": 0.744, "300 K": 0.788, "400 K": 0.842, "500 K": 0.87, "600 K": 0.887}}, "dielectric_response": {"method": "Perturbation theory in r²SCAN+rVV10 by our DFT code, on a shifted 2×2×2 mesh, with the ions' part from the harmonic modes at Γ. One soft mode can dominate that part in a cell.", "known_error": "These weren't themselves checked against measurements. In 356 oxide cells both constants were a median 2% above those of a method in VASP, whose static constant erred by about 25% against measured oxides. That one was 1.6 to 1.8 times too high for five of nine films with much La or Zr, and only 0.4 to 0.6 of the four highest measured constants, those of Nb₂O₅, SrTa₂O₆, LaLuO₃ and a bismuth borate.", "electronic_dielectric_constant": 4.36, "static_dielectric_constant": 15.5, "mean_born_charges_e": {"Hf": 4.77, "In": 3.24, "O": -2.19}}, "notes_on_the_results": {"remarks": ["2 of the 6 melts showed Bragg peaks at first, and ended amorphous only when cooled again, faster.", "One melt gave no relaxation. The relaxation stalled."]}, "run_times": ["r²SCAN+rVV10 relaxation, perturbation theory with a field and Allen–Feldman sums in our DFT code (97 atoms): 735 s on 16 vCPUs (AMD EPYC)."]}